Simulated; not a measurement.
{"material": "amorphous Hf₀.₆Ta₀.₄O₂.₂ on Ga₂AsP", "family": "amorphous insulators on silicon, germanium and other cubic channels", "design": {"channel": "Ga2AsP", "host": "Hf", "guest": "Ta", "share": 0.4, "nitrogen": 0}, "what": "one periodic stack of amorphous Hf₀.₆Ta₀.₄O₂.₂ and Ga₂AsP(001), with two interfaces", "formula": "Ga48Hf21Ta14As20O89P20", "method": "A stack is periodic, with two abrupt interfaces on Ga₂AsP(001), and has no native oxide, interlayer, hydrogen or fixed charge. Both of the channel's faces end in Ga. The insulator has just enough extra anions to take the electrons of the faces' cut bonds. The channel is an unstrained, ordered cell of eight atoms, and not a random alloy. The insulator was melted and quenched between the faces by the learned potential PET-MAD, with every mass set to 25 u, under restraints that keep the channel whole, its back bonds free of anions, the anions apart and the film unpolarised. Then r²SCAN relaxed it for up to about eight steps at one k-point, with the channel's inner planes held, and lined up the two sides by the potentials at their atoms. The insulator's edges are medians over 6 cells of the glass alone, which PET-MAD quenched and r²SCAN relaxed. They are from PBE0 with 1/ε∞ of exact exchange, in one snapshot of PET-MAD's zero-point and 300 K vibrations. The channel's edges are HSE06's at r²SCAN's lattice, with the valence edge raised as spin–orbit coupling raises r²SCAN's. The code is our DFT code, but for the channel's lattice and spin–orbit shift and the glass's ε∞, which are VASP's.", "check_against_measurements": {"summary": "This method failed its check, against internal photoemission from one group on 12 channels and photoemission from seven groups on silicon. Between channels, a change in the insulator's conduction edge over the channel's valence edge was 0.68 eV off (root mean square), where 0.5 was allowed and predicting no change gives 0.70. A change of insulator was 0.69 eV off for electrons, against 0.64, and 0.87 for holes, against 0.92. Without silica, both were about twice as far off as predicting no change. Against internal photoemission, the conduction edges of insulators other than silica lay 0.5 eV too low on silicon, on average, and 0.5 eV too high on germanium. Barriers for holes were 0.7 eV too high on average, and Al₂O₃'s and HfO₂'s on silicon 0.9 to 2.3 eV too high. Nine of the alloy channels weren't compared, SiGe among them. The channel's gap, which the barrier for electrons subtracts, is unchecked, as are the density, the permittivity and the bonds.", "properties": {}}, "caveats": ["The potential feels no long-range field, and it sets where the ions near the interface end up, and so the interface's dipole. Melting eight pairs again in r²SCAN moved their mean barriers by up to 0.7 eV, and the standard errors leave that out.", "A stack has a gap if r²SCAN gives it over 0.3 eV at its one k-point. The others are averaged in, and the mean is unsound if they are the majority.", "By our own rule, a cell is partly crystallised if its cations' strongest Bragg peak is over half a perfect crystal's. Glassy ones have 0.15 to 0.4 of it, and some lie between.", "The hybrid's gaps of these glasses can miss those of real films by about 2 eV either way. Silica's is 9.9 eV against a measured 8.9 (Afanas'ev and Stesmans, 2000)."], "this_stack": {"electron_barrier_ev": 1.228, "hole_barrier_ev": 2.867, "r2scan_gap_at_one_k_point_ev": 2.12}, "mean_of_all_stacks": {"electron_barrier_ev": 1.275, "hole_barrier_ev": 2.821, "percent_with_a_gap": 90.0}, "partly_crystallised": false, "strongest_bragg_peak_of_the_cations": 0.301, "mean_atom_of_the_channel_faces": {"bonds_to_insulator_anions": 2.062, "bonds_to_insulator_cations": 0.0, "bonds_along_the_face": 0.0, "share_with_under_four_bonds": 0.0}, "largest_force_left_ev_angstrom": 0.118, "quench_ps": 13.8, "structure_from_learned_potential": {"lattice_angstrom": [[11.115, 0.0, 0.0], [0.0, 11.115, 0.0], [0.0, 0.0, 31.299]], "sites_fractional": [["Ga", 0.0324, 0.0102, 0.4439], ["Ga", 0.2543, 0.2212, 0.4548], ["Ga", 0.0082, 0.4759, 0.4406], ["Ga", 0.2728, 0.776, 0.4508], ["Ga", 0.4861, 0.984, 0.4464], ["Ga", 0.762, 0.2774, 0.4404], ["Ga", 0.5293, 0.5063, 0.4403], ["Ga", 0.7441, 0.7336, 0.4377], ["P", 0.1475, 0.3644, 0.4035], ["As", 0.3815, 0.1263, 0.4011], ["P", 0.137, 0.8757, 0.4005], ["As", 0.3774, 0.6272, 0.4042], ["P", 0.6355, 0.3803, 0.3937], ["As", 0.8746, 0.1186, 0.4042], ["P", 0.6257, 0.8753, 0.4011], ["As", 0.892, 0.6225, 0.3988], ["Ga", 0.0074, 0.2482, 0.3582], ["Ga", 0.2497, 0.0044, 0.3554], ["Ga", 0.0118, 0.7563, 0.3552], ["Ga", 0.2516, 0.5023, 0.3574], ["Ga", 0.5062, 0.2523, 0.3548], ["Ga", 0.7461, 0.9999, 0.3564], ["Ga", 0.5029, 0.7488, 0.3566], ["Ga", 0.7553, 0.5069, 0.3526], ["P", 0.125, 0.125, 0.3107], ["As", 0.375, 0.375, 0.3107], ["P", 0.125, 0.625, 0.3107], ["As", 0.375, 0.875, 0.3107], ["P", 0.625, 0.125, 0.3107], ["As", 0.875, 0.375, 0.3107], ["P", 0.625, 0.625, 0.3107], ["As", 0.875, 0.875, 0.3107], ["Ga", 0.0044, 0.0, 0.2663], ["Ga", 0.2456, 0.25, 0.2663], ["Ga", 0.0044, 0.5, 0.2663], ["Ga", 0.2456, 0.75, 0.2663], ["Ga", 0.5044, 0.0, 0.2663], ["Ga", 0.7456, 0.25, 0.2663], ["Ga", 0.5044, 0.5, 0.2663], ["Ga", 0.7456, 0.75, 0.2663], ["P", 0.125, 0.375, 0.222], ["As", 0.375, 0.125, 0.222], ["P", 0.125, 0.875, 0.222], ["As", 0.375, 0.625, 0.222], ["P", 0.625, 0.375, 0.222], ["As", 0.875, 0.125, 0.222], ["P", 0.625, 0.875, 0.222], ["As", 0.875, 0.625, 0.222], ["Ga", 0.0044, 0.25, 0.1776], ["Ga", 0.2456, 0.0, 0.1776], ["Ga", 0.0044, 0.75, 0.1776], ["Ga", 0.2456, 0.5, 0.1776], ["Ga", 0.5044, 0.25, 0.1776], ["Ga", 0.7456, 0.0, 0.1776], ["Ga", 0.5044, 0.75, 0.1776], ["Ga", 0.7456, 0.5, 0.1776], ["P", 0.125, 0.125, 0.1332], ["As", 0.375, 0.375, 0.1332], ["P", 0.125, 0.625, 0.1332], ["As", 0.375, 0.875, 0.1332], ["P", 0.625, 0.125, 0.1332], ["As", 0.875, 0.375, 0.1332], ["P", 0.625, 0.625, 0.1332], ["As", 0.875, 0.875, 0.1332], ["Ga", 0.0024, 0.0007, 0.0856], ["Ga", 0.2453, 0.2497, 0.0921], ["Ga", 0.001, 0.5042, 0.0898], ["Ga", 0.2392, 0.7537, 0.0868], ["Ga", 0.5039, 0.0052, 0.0902], ["Ga", 0.7445, 0.2467, 0.0843], ["Ga", 0.5051, 0.5002, 0.0858], ["Ga", 0.7477, 0.7476, 0.0891], ["P", 0.1225, 0.3694, 0.0486], ["As", 0.3717, 0.1326, 0.0476], ["P", 0.1155, 0.8716, 0.0396], ["As", 0.3738, 0.6359, 0.0405], ["P", 0.613, 0.3647, 0.039], ["As", 0.881, 0.1249, 0.0353], ["P", 0.6233, 0.8783, 0.049], ["As", 0.8867, 0.6343, 0.0449], ["Ga", 0.0481, 0.2327, 0.9961], ["Ga", 0.2484, 0.0029, 0.0041], ["Ga", 0.9781, 0.7706, 0.9831], ["Ga", 0.2431, 0.4901, 0.0071], ["Ga", 0.4495, 0.2666, 0.992], ["Ga", 0.7503, 0.9762, 0.9987], ["Ga", 0.4807, 0.7953, 0.0006], ["Ga", 0.7531, 0.4972, 0.0091], ["O", 0.162, 0.1213, 0.9725], ["O", 0.4629, 0.6615, 0.7315], ["Ta", 0.5865, 0.1652, 0.7356], ["O", 0.5706, 0.1983, 0.7926], ["O", 0.9968, 0.707, 0.5646], ["O", 0.7171, 0.293, 0.4984], ["Hf", 0.8265, 0.1064, 0.594], ["O", 0.0809, 0.8207, 0.9384], ["O", 0.3689, 0.8944, 0.4697], ["O", 0.1544, 0.0767, 0.7328], ["Ta", 0.5366, 0.2245, 0.6195], ["O", 0.7781, 0.0009, 0.5349], ["O", 0.6474, 0.0352, 0.9592], ["O", 0.4734, 0.8563, 0.8751], ["Ta", 0.0261, 0.0287, 0.6885], ["Ta", 0.0169, 0.3935, 0.8356], ["Hf", 0.0838, 0.4657, 0.7219], ["Hf", 0.8593, 0.5928, 0.5937], ["O", 0.6068, 0.3535, 0.647], ["O", 0.4856, 0.5767, 0.642], ["O", 0.3437, 0.3925, 0.971], ["O", 0.562, 0.8053, 0.9498], ["O", 0.3725, 0.5849, 0.8998], ["O", 0.5449, 0.0751, 0.8691], ["O", 0.587, 0.8253, 0.6782], ["O", 0.9581, 0.3591, 0.6919], ["Hf", 0.4964, 0.003, 0.9324], ["O", 0.6045, 0.355, 0.8629], ["Ta", 0.3059, 0.1875, 0.5689], ["O", 0.4128, 0.1761, 0.7237], ["O", 0.5147, 0.5913, 0.5476], ["O", 0.2253, 0.7793, 0.8631], ["O", 0.4662, 0.1023, 0.5691], ["O", 0.5573, 0.0863, 0.4891], ["Hf", 0.4582, 0.2468, 0.8427], ["O", 0.2281, 0.043, 0.5597], ["O", 0.0081, 0.947, 0.4989], ["O", 0.7771, 0.9985, 0.8176], ["O", 0.5679, 0.8317, 0.5265], ["O", 0.2553, 0.5455, 0.5734], ["O", 0.6793, 0.9827, 0.6059], ["Hf", 0.4217, 0.5118, 0.5893], ["O", 0.0223, 0.0449, 0.9005], ["Ta", 0.9032, 0.9027, 0.7961], ["Hf", 0.8807, 0.3771, 0.5243], ["Hf", 0.1513, 0.1699, 0.9062], ["O", 0.8832, 0.4263, 0.8857], ["O", 0.3847, 0.9288, 0.7495], ["O", 0.7373, 0.4791, 0.7228], ["O", 0.1458, 0.5277, 0.9575], ["O", 0.1499, 0.2591, 0.5745], ["Ta", 0.9764, 0.4799, 0.9354], ["O", 0.6971, 0.5999, 0.8883], ["O", 0.6339, 0.002, 0.7339], ["O", 0.8052, 0.7698, 0.4913], ["Ta", 0.6327, 0.9376, 0.8462], ["O", 0.0339, 0.8979, 0.8329], ["O", 0.7739, 0.5368, 0.6446], ["O", 0.9382, 0.9616, 0.7428], ["O", 0.5761, 0.1159, 0.6651], ["Hf", 0.8922, 0.8556, 0.539], ["O", 0.5035, 0.442, 0.727], ["O", 0.0816, 0.3876, 0.7814], ["O", 0.8543, 0.7448, 0.7934], ["O", 0.6643, 0.551, 0.8037], ["Hf", 0.0507, 0.324, 0.63], ["O", 0.3634, 0.2256, 0.6267], ["Hf", 0.2672, 0.4474, 0.9139], ["Ta", 0.402, 0.5158, 0.7675], ["O", 0.2483, 0.0118, 0.897], ["O", 0.1497, 0.4379, 0.6621], ["O", 0.6368, 0.6201, 0.4639], ["O", 0.0532, 0.2429, 0.8541], ["O", 0.829, 0.8446, 0.9721], ["O", 0.4905, 0.389, 0.4778], ["O", 0.5898, 0.8409, 0.8007], ["Ta", 0.3092, 0.0772, 0.755], ["O", 0.9253, 0.2096, 0.5448], ["O", 0.9784, 0.4548, 0.5822], ["O", 0.074, 0.1569, 0.6518], ["O", 0.2525, 0.5147, 0.744], ["O", 0.8794, 0.4177, 0.9772], ["O", 0.9179, 0.6384, 0.9402], ["Hf", 0.6014, 0.9915, 0.545], ["O", 0.6934, 0.6973, 0.7326], ["O", 0.7223, 0.2415, 0.7166], ["O", 0.8919, 0.368, 0.4589], ["O", 0.1196, 0.1349, 0.4741], ["Hf", 0.5873, 0.5729, 0.6932], ["O", 0.1902, 0.6963, 0.4926], ["Ta", 0.7208, 0.4725, 0.8529], ["O", 0.4435, 0.1668, 0.9462], ["Hf", 0.6543, 0.6776, 0.5266], ["O", 0.3008, 0.2885, 0.8855], ["O", 0.4668, 0.3406, 0.5695], ["O", 0.0692, 0.31, 0.9408], ["Hf", 0.7197, 0.7248, 0.9365], ["O", 0.8557, 0.03, 0.66], ["O", 0.8607, 0.2674, 0.6242], ["Hf", 0.6837, 0.9683, 0.6684], ["Ta", 0.8011, 0.5922, 0.7629], ["O", 0.377, 0.9213, 0.9769], ["O", 0.7183, 0.8539, 0.8851], ["O", 0.3354, 0.2298, 0.5086], ["Hf", 0.5356, 0.8235, 0.7405], ["O", 0.958, 0.5855, 0.7364], ["O", 0.1124, 0.482, 0.8759], ["O", 0.4046, 0.3926, 0.8093], ["O", 0.864, 0.4608, 0.8095], ["Hf", 0.786, 0.3643, 0.6738], ["Ta", 0.3777, 0.7209, 0.8634], ["Hf", 0.0665, 0.0905, 0.5375], ["O", 0.774, 0.5182, 0.5441], ["Hf", 0.542, 0.2617, 0.5148], ["O", 0.0308, 0.4848, 0.5008], ["Hf", 0.1231, 0.6015, 0.5376], ["Ta", 0.115, 0.9076, 0.8899], ["O", 0.769, 0.744, 0.5747], ["O", 0.4015, 0.6503, 0.8112], ["O", 0.6703, 0.6028, 0.977], ["O", 0.6632, 0.2003, 0.5751], ["O", 0.331, 0.137, 0.8096], ["O", 0.0876, 0.901, 0.6663], ["O", 0.968, 0.9919, 0.5794]]}, "structure_after_r2scan": {"lattice_angstrom": [[11.115, 0.0, 0.0], [0.0, 11.115, 0.0], [0.0, 0.0, 31.299]], "sites_fractional": [["Ga", 0.0228, 0.0079, 0.4431], ["Ga", 0.2422, 0.2197, 0.4536], ["Ga", 0.0004, 0.4748, 0.4416], ["Ga", 0.2651, 0.777, 0.4499], ["Ga", 0.4778, 0.9824, 0.445], ["Ga", 0.7551, 0.2767, 0.4402], ["Ga", 0.5204, 0.5045, 0.4388], ["Ga", 0.7358, 0.7303, 0.4372], ["P", 0.141, 0.3654, 0.4038], ["As", 0.3754, 0.1271, 0.4008], ["P", 0.1319, 0.8761, 0.4], ["As", 0.3716, 0.6283, 0.4037], ["P", 0.6307, 0.38, 0.3932], ["As", 0.869, 0.1189, 0.4035], ["P", 0.6211, 0.8748, 0.401], ["As", 0.8878, 0.6221, 0.3992], ["Ga", 0.0048, 0.2473, 0.3579], ["Ga", 0.2475, 0.0031, 0.355], ["Ga", 0.0096, 0.7542, 0.355], ["Ga", 0.2488, 0.5011, 0.3571], ["Ga", 0.5037, 0.25, 0.3545], ["Ga", 0.7432, 0.998, 0.3559], ["Ga", 0.5009, 0.7475, 0.3563], ["Ga", 0.7535, 0.5057, 0.3527], ["P", 0.125, 0.125, 0.3107], ["As", 0.375, 0.375, 0.3107], ["P", 0.125, 0.625, 0.3107], ["As", 0.375, 0.875, 0.3107], ["P", 0.625, 0.125, 0.3107], ["As", 0.875, 0.375, 0.3107], ["P", 0.625, 0.625, 0.3107], ["As", 0.875, 0.875, 0.3107], ["Ga", 0.0044, 0.0, 0.2663], ["Ga", 0.2456, 0.25, 0.2663], ["Ga", 0.0044, 0.5, 0.2663], ["Ga", 0.2456, 0.75, 0.2663], ["Ga", 0.5044, 0.0, 0.2663], ["Ga", 0.7456, 0.25, 0.2663], ["Ga", 0.5044, 0.5, 0.2663], ["Ga", 0.7456, 0.75, 0.2663], ["P", 0.125, 0.375, 0.222], ["As", 0.375, 0.125, 0.222], ["P", 0.125, 0.875, 0.222], ["As", 0.375, 0.625, 0.222], ["P", 0.625, 0.375, 0.222], ["As", 0.875, 0.125, 0.222], ["P", 0.625, 0.875, 0.222], ["As", 0.875, 0.625, 0.222], ["Ga", 0.0044, 0.25, 0.1776], ["Ga", 0.2456, 0.0, 0.1776], ["Ga", 0.0044, 0.75, 0.1776], ["Ga", 0.2456, 0.5, 0.1776], ["Ga", 0.5044, 0.25, 0.1776], ["Ga", 0.7456, 0.0, 0.1776], ["Ga", 0.5044, 0.75, 0.1776], ["Ga", 0.7456, 0.5, 0.1776], ["P", 0.125, 0.125, 0.1332], ["As", 0.375, 0.375, 0.1332], ["P", 0.125, 0.625, 0.1332], ["As", 0.375, 0.875, 0.1332], ["P", 0.625, 0.125, 0.1332], ["As", 0.875, 0.375, 0.1332], ["P", 0.625, 0.625, 0.1332], ["As", 0.875, 0.875, 0.1332], ["Ga", 0.0026, 1.0, 0.0856], ["Ga", 0.245, 0.2493, 0.092], ["Ga", 0.0022, 0.5033, 0.0898], ["Ga", 0.2387, 0.7533, 0.0868], ["Ga", 0.5038, 0.0054, 0.0903], ["Ga", 0.7438, 0.2454, 0.0843], ["Ga", 0.5043, 0.5, 0.0858], ["Ga", 0.7468, 0.7481, 0.0892], ["P", 0.1205, 0.3671, 0.0484], ["As", 0.3695, 0.1299, 0.0475], ["P", 0.1123, 0.8682, 0.04], ["As", 0.3716, 0.6336, 0.0403], ["P", 0.6097, 0.362, 0.0393], ["As", 0.8793, 0.1223, 0.0352], ["P", 0.6212, 0.8769, 0.049], ["As", 0.8849, 0.6322, 0.0447], ["Ga", 0.0463, 0.2299, 0.9961], ["Ga", 0.2446, 0.9994, 0.0044], ["Ga", 0.972, 0.7639, 0.9833], ["Ga", 0.2401, 0.4883, 0.0068], ["Ga", 0.445, 0.264, 0.992], ["Ga", 0.7482, 0.9726, 0.9984], ["Ga", 0.4773, 0.7937, 0.0011], ["Ga", 0.7502, 0.4937, 0.0098], ["O", 0.1577, 0.1172, 0.9725], ["O", 0.4483, 0.6599, 0.7306], ["Ta", 0.5717, 0.1541, 0.7331], ["O", 0.5558, 0.1807, 0.7906], ["O", 0.9839, 0.7025, 0.5641], ["O", 0.7055, 0.2957, 0.4979], ["Hf", 0.8095, 0.0992, 0.5925], ["O", 0.0744, 0.8153, 0.9392], ["O", 0.3608, 0.8948, 0.4692], ["O", 0.1392, 0.0666, 0.7318], ["Ta", 0.518, 0.2117, 0.618], ["O", 0.7619, 0.9939, 0.5342], ["O", 0.6463, 0.0342, 0.959], ["O", 0.4649, 0.8442, 0.8752], ["Ta", 0.0094, 0.0168, 0.6883], ["Ta", 0.0073, 0.3844, 0.8354], ["Hf", 0.0688, 0.4559, 0.7215], ["Hf", 0.8452, 0.5899, 0.5935], ["O", 0.5901, 0.3415, 0.6445], ["O", 0.4723, 0.5727, 0.6405], ["O", 0.3387, 0.3887, 0.9709], ["O", 0.5596, 0.8028, 0.9506], ["O", 0.3632, 0.5755, 0.899], ["O", 0.5348, 0.0662, 0.8691], ["O", 0.5798, 0.8038, 0.6772], ["O", 0.9379, 0.3584, 0.6898], ["Hf", 0.4943, 0.9995, 0.9333], ["O", 0.5944, 0.3442, 0.8611], ["Ta", 0.2905, 0.1783, 0.5669], ["O", 0.398, 0.17, 0.7226], ["O", 0.5057, 0.5818, 0.5472], ["O", 0.2154, 0.7707, 0.864], ["O", 0.4456, 0.0868, 0.5712], ["O", 0.5441, 0.0858, 0.4888], ["Hf", 0.4457, 0.2402, 0.8405], ["O", 0.2105, 0.0352, 0.5572], ["O", 0.9924, 0.9437, 0.4975], ["O", 0.7643, 0.9882, 0.8168], ["O", 0.5547, 0.8259, 0.5255], ["O", 0.2451, 0.5417, 0.572], ["O", 0.6624, 0.9745, 0.6045], ["Hf", 0.4101, 0.5035, 0.5885], ["O", 0.0131, 0.0379, 0.9019], ["Ta", 0.8915, 0.8928, 0.7962], ["Hf", 0.869, 0.3753, 0.5243], ["Hf", 0.1428, 0.1614, 0.9059], ["O", 0.8764, 0.4194, 0.8855], ["O", 0.3725, 0.9235, 0.7488], ["O", 0.7231, 0.4782, 0.7211], ["O", 0.1393, 0.5233, 0.9572], ["O", 0.1325, 0.2483, 0.574], ["Ta", 0.9707, 0.475, 0.935], ["O", 0.6896, 0.5874, 0.8898], ["O", 0.6223, 0.9906, 0.7312], ["O", 0.7949, 0.7636, 0.4911], ["Ta", 0.6205, 0.9283, 0.8462], ["O", 0.0215, 0.8926, 0.8334], ["O", 0.7507, 0.5354, 0.6434], ["O", 0.9253, 0.9491, 0.7423], ["O", 0.56, 0.103, 0.6638], ["Hf", 0.8792, 0.8507, 0.5382], ["O", 0.4925, 0.4442, 0.7234], ["O", 0.0683, 0.3758, 0.7803], ["O", 0.845, 0.7341, 0.7949], ["O", 0.6544, 0.5438, 0.8044], ["Hf", 0.033, 0.3156, 0.6298], ["O", 0.3462, 0.2218, 0.6249], ["Hf", 0.2589, 0.4383, 0.914], ["Ta", 0.3896, 0.5109, 0.7646], ["O", 0.2382, 0.0047, 0.8954], ["O", 0.1371, 0.4222, 0.6623], ["O", 0.6275, 0.6176, 0.4629], ["O", 0.0415, 0.2342, 0.854], ["O", 0.8242, 0.8396, 0.9718], ["O", 0.4759, 0.3869, 0.4757], ["O", 0.5747, 0.833, 0.8004], ["Ta", 0.2944, 0.0705, 0.7539], ["O", 0.9077, 0.2056, 0.5443], ["O", 0.9591, 0.4463, 0.5839], ["O", 0.0525, 0.1488, 0.6528], ["O", 0.2386, 0.5071, 0.7424], ["O", 0.8766, 0.4137, 0.9774], ["O", 0.9121, 0.6333, 0.94], ["Hf", 0.5841, 0.9867, 0.5435], ["O", 0.6827, 0.6951, 0.7351], ["O", 0.7043, 0.238, 0.7155], ["O", 0.885, 0.3658, 0.4592], ["O", 0.1073, 0.1332, 0.4733], ["Hf", 0.5776, 0.5802, 0.6904], ["O", 0.18, 0.6967, 0.4915], ["Ta", 0.7116, 0.4626, 0.8531], ["O", 0.4392, 0.1622, 0.9469], ["Hf", 0.6422, 0.6728, 0.5257], ["O", 0.2936, 0.2808, 0.8845], ["O", 0.4538, 0.3323, 0.5679], ["O", 0.0677, 0.3066, 0.9405], ["Hf", 0.7142, 0.7185, 0.9366], ["O", 0.8388, 0.0163, 0.6597], ["O", 0.8398, 0.257, 0.6242], ["Hf", 0.6689, 0.9531, 0.666], ["Ta", 0.7884, 0.5845, 0.7631], ["O", 0.3736, 0.9184, 0.9773], ["O", 0.7083, 0.8445, 0.8845], ["O", 0.3224, 0.2248, 0.5079], ["Hf", 0.5234, 0.8186, 0.7405], ["O", 0.9464, 0.5773, 0.7368], ["O", 0.105, 0.4736, 0.8746], ["O", 0.3979, 0.3835, 0.8056], ["O", 0.8525, 0.4509, 0.8092], ["Hf", 0.7649, 0.3602, 0.672], ["Ta", 0.3673, 0.711, 0.8626], ["Hf", 0.0498, 0.0876, 0.5361], ["O", 0.7629, 0.5166, 0.5434], ["Hf", 0.5301, 0.2618, 0.5127], ["O", 0.0208, 0.484, 0.5021], ["Hf", 0.1146, 0.6036, 0.5367], ["Ta", 0.1049, 0.9001, 0.8899], ["O", 0.7557, 0.7401, 0.5743], ["O", 0.3872, 0.6408, 0.81], ["O", 0.6659, 0.5998, 0.9782], ["O", 0.6431, 0.1884, 0.5727], ["O", 0.3162, 0.1298, 0.8085], ["O", 0.0731, 0.8912, 0.6655], ["O", 0.9528, 0.9886, 0.5784]]}, "definitions": "The barrier for holes is the channel's valence edge less the insulator's, and that for electrons is the insulator's conduction edge less the channel's. By our own rule, the glass's valence edge passes over one filled level for every 20 anions, which in oxides usually puts it 0.2 to 0.7 eV under the highest, and with nitrogen can put it further. Its conduction edge passes over up to as many empty levels that are spread over fewer than ten atoms.", "run_times": ["r²SCAN and HSE06 on the channel's crystal in our DFT code (8 atoms): 49 s on 16 vCPUs (AMD EPYC).", "melt, quench and vibrations of the glass with PET-MAD, 6 runs (96 atoms): 2,324 to 2,488 s each on 4 vCPUs (AMD EPYC).", "r²SCAN relaxation of the glass in our DFT code, 6 runs (96 atoms): 133 to 468 s each on 16 vCPUs (AMD EPYC, Intel Xeon).", "levels of the glass in our DFT code, once with HSE06 and twice with dielectric-dependent PBE0, 6 runs (96 atoms): 323 to 641 s each on 16 vCPUs (AMD EPYC, Intel Xeon).", "melt and quench of the insulator on the channel with PET-MAD, 10 runs (212 atoms): 892 to 2,143 s each on 16 vCPUs (AMD EPYC).", "r²SCAN relaxation of the stack in our DFT code, 10 runs (212 atoms): 195 to 753 s each on 16 vCPUs (AMD EPYC, Intel Xeon)."]}